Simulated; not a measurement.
{"series": "recombinative desorption, as the cover of the other sites changes (reaction: Cl* + H* → HCl(g); crystal: Ge₀.₈₇₅Sn₀.₁₂₅; face: (001)-2×1; strain: that of growth on Ge; at the two atoms of one dimer (Ge–Cl and Ge–H))", "what_changes": "the cover of the other sites", "about": "These values are gathered from the members' own records, and the series may have further members that aren't given here. A pair of members is compared in the methods that have both. The methods disagree on it if two put it in opposite orders, each by more than any stated margin, and it's otherwise too close to tell if one is within that margin. Signs are counted likewise. A percentage is null where the mean size is within the margin. Agreement between methods doesn't show that they're right.", "quantities": [{"quantity": "the barrier from the lowest earlier minimum on the surface to the saddle, in eV", "methods_and_checks": ["Plane-wave PAW DFT on slabs in the DFT code, with no zero-point terms. A learned potential proposed the structures, r²SCAN+rVV10 converged them, and any other method is a single point on those. This sort of step missed our check against measurements. Against 6 measured barriers to the desorption of H₂ from Si, Ge and diamond, and of HCl and HBr from Ge, with zero-point terms added and the lowest of our mechanisms for each, r²SCAN+rVV10 was off by 0.33 eV on average (15% of their mean size), and too high in 4. On the same structures the error was 0.34 eV (15%) in HSE06-D3(BJ), 0.43 eV (19%) in rev-vdW-DF2, 0.49 eV (21%) in RPBE. Of 8 differences over 0.3 eV between those cases, r²SCAN+rVV10 had the right sign in 8, and was off by 0.63 eV (39%) on average. Most of the references rest on desorption peaks with an assumed prefactor, and are uncertain by about 15%. The largest misses, on diamond, are each for one mechanism. RPBE has no dispersion term, so can put a state that dispersion binds, as it does a large adsorbed molecule, far too high. The methods' agreement is therefore also counted without it."], "members": [{"member": "H", "r²SCAN+rVV10": 1.75, "HSE06-D3(BJ)": 1.75, "rev-vdW-DF2": 1.44, "RPBE": 1.49}, {"member": "none", "r²SCAN+rVV10": 1.62, "HSE06-D3(BJ)": 1.61, "rev-vdW-DF2": 1.36, "RPBE": 1.4}], "agreement": {"margin": 0.03, "all methods but RPBE": {"on_each_member's_sign": {"agree": 2, "disagree": 0}, "on_each_pair's_order": {"agree": 1, "disagree": 0}}, "all methods": {"on_each_member's_sign": {"agree": 2, "disagree": 0}, "on_each_pair's_order": {"agree": 1, "disagree": 0}}, "HSE06-D3(BJ) against r²SCAN+rVV10": {"on_each_member's_sign": {"agree": 2, "disagree": 0}, "on_each_pair's_order": {"agree": 1, "disagree": 0}, "mean_difference": -0.005, "mean_absolute_difference_as_percent_of_the_mean_size": 0.3, "mean_absolute_difference_in_changes_between_members_as_percent_of_their_mean_size": 7.7}, "rev-vdW-DF2 against r²SCAN+rVV10": {"on_each_member's_sign": {"agree": 2, "disagree": 0}, "on_each_pair's_order": {"agree": 1, "disagree": 0}, "mean_difference": -0.285, "mean_absolute_difference_as_percent_of_the_mean_size": 16.9, "mean_absolute_difference_in_changes_between_members_as_percent_of_their_mean_size": 38.5}, "RPBE against r²SCAN+rVV10": {"on_each_member's_sign": {"agree": 2, "disagree": 0}, "on_each_pair's_order": {"agree": 1, "disagree": 0}, "mean_difference": -0.24, "mean_absolute_difference_as_percent_of_the_mean_size": 14.2, "mean_absolute_difference_in_changes_between_members_as_percent_of_their_mean_size": 30.8}}}, {"quantity": "the largest rise on the whole way from the reactants to the products, any desorption included, in eV", "methods_and_checks": ["Plane-wave PAW DFT on slabs in the DFT code, with no zero-point terms. A learned potential proposed the structures, r²SCAN+rVV10 converged them, and any other method is a single point on those. This sort of step missed our check against measurements. Against 6 measured barriers to the desorption of H₂ from Si, Ge and diamond, and of HCl and HBr from Ge, with zero-point terms added and the lowest of our mechanisms for each, r²SCAN+rVV10 was off by 0.33 eV on average (15% of their mean size), and too high in 4. On the same structures the error was 0.34 eV (15%) in HSE06-D3(BJ), 0.43 eV (19%) in rev-vdW-DF2, 0.49 eV (21%) in RPBE. Of 8 differences over 0.3 eV between those cases, r²SCAN+rVV10 had the right sign in 8, and was off by 0.63 eV (39%) on average. Most of the references rest on desorption peaks with an assumed prefactor, and are uncertain by about 15%. The largest misses, on diamond, are each for one mechanism. RPBE has no dispersion term, so can put a state that dispersion binds, as it does a large adsorbed molecule, far too high. The methods' agreement is therefore also counted without it."], "members": [{"member": "H", "r²SCAN+rVV10": 1.96, "HSE06-D3(BJ)": 1.94, "rev-vdW-DF2": 1.55, "RPBE": 1.49}, {"member": "none", "r²SCAN+rVV10": 1.89, "HSE06-D3(BJ)": 1.83, "rev-vdW-DF2": 1.52, "RPBE": 1.4}], "agreement": {"margin": 0.03, "all methods but RPBE": {"on_each_member's_sign": {"agree": 2, "disagree": 0}, "on_each_pair's_order": {"agree": 0, "disagree": 0, "too_close_to_tell": 1}}, "all methods": {"on_each_member's_sign": {"agree": 2, "disagree": 0}, "on_each_pair's_order": {"agree": 0, "disagree": 0, "too_close_to_tell": 1}}, "HSE06-D3(BJ) against r²SCAN+rVV10": {"on_each_member's_sign": {"agree": 2, "disagree": 0}, "on_each_pair's_order": {"agree": 1, "disagree": 0}, "mean_difference": -0.04, "mean_absolute_difference_as_percent_of_the_mean_size": 2.1, "mean_absolute_difference_in_changes_between_members_as_percent_of_their_mean_size": 57.1}, "rev-vdW-DF2 against r²SCAN+rVV10": {"on_each_member's_sign": {"agree": 2, "disagree": 0}, "on_each_pair's_order": {"agree": 0, "disagree": 0, "too_close_to_tell": 1}, "mean_difference": -0.39, "mean_absolute_difference_as_percent_of_the_mean_size": 20.3, "mean_absolute_difference_in_changes_between_members_as_percent_of_their_mean_size": 57.1}, "RPBE against r²SCAN+rVV10": {"on_each_member's_sign": {"agree": 2, "disagree": 0}, "on_each_pair's_order": {"agree": 1, "disagree": 0}, "mean_difference": -0.48, "mean_absolute_difference_as_percent_of_the_mean_size": 24.9, "mean_absolute_difference_in_changes_between_members_as_percent_of_their_mean_size": 28.6}}}, {"quantity": "the reaction energy, in eV", "methods_and_checks": ["Plane-wave PAW DFT on slabs in the DFT code, with no zero-point terms. A learned potential proposed the structures, r²SCAN+rVV10 converged them, and any other method is a single point on those. This sort of step missed our check against measurements. Against 6 measured barriers to the desorption of H₂ from Si, Ge and diamond, and of HCl and HBr from Ge, with zero-point terms added and the lowest of our mechanisms for each, r²SCAN+rVV10 was off by 0.33 eV on average (15% of their mean size), and too high in 4. On the same structures the error was 0.34 eV (15%) in HSE06-D3(BJ), 0.43 eV (19%) in rev-vdW-DF2, 0.49 eV (21%) in RPBE. Of 8 differences over 0.3 eV between those cases, r²SCAN+rVV10 had the right sign in 8, and was off by 0.63 eV (39%) on average. Most of the references rest on desorption peaks with an assumed prefactor, and are uncertain by about 15%. The largest misses, on diamond, are each for one mechanism. RPBE has no dispersion term, so can put a state that dispersion binds, as it does a large adsorbed molecule, far too high. The methods' agreement is therefore also counted without it."], "members": [{"member": "H", "r²SCAN+rVV10": 1.96, "HSE06-D3(BJ)": 1.94, "rev-vdW-DF2": 1.55, "RPBE": 1.26}, {"member": "none", "r²SCAN+rVV10": 1.89, "HSE06-D3(BJ)": 1.83, "rev-vdW-DF2": 1.52, "RPBE": 1.23}], "agreement": {"margin": 0.03, "all methods but RPBE": {"on_each_member's_sign": {"agree": 2, "disagree": 0}, "on_each_pair's_order": {"agree": 0, "disagree": 0, "too_close_to_tell": 1}}, "all methods": {"on_each_member's_sign": {"agree": 2, "disagree": 0}, "on_each_pair's_order": {"agree": 0, "disagree": 0, "too_close_to_tell": 1}}, "HSE06-D3(BJ) against r²SCAN+rVV10": {"on_each_member's_sign": {"agree": 2, "disagree": 0}, "on_each_pair's_order": {"agree": 1, "disagree": 0}, "mean_difference": -0.04, "mean_absolute_difference_as_percent_of_the_mean_size": 2.1, "mean_absolute_difference_in_changes_between_members_as_percent_of_their_mean_size": 57.1}, "rev-vdW-DF2 against r²SCAN+rVV10": {"on_each_member's_sign": {"agree": 2, "disagree": 0}, "on_each_pair's_order": {"agree": 0, "disagree": 0, "too_close_to_tell": 1}, "mean_difference": -0.39, "mean_absolute_difference_as_percent_of_the_mean_size": 20.3, "mean_absolute_difference_in_changes_between_members_as_percent_of_their_mean_size": 57.1}, "RPBE against r²SCAN+rVV10": {"on_each_member's_sign": {"agree": 2, "disagree": 0}, "on_each_pair's_order": {"agree": 0, "disagree": 0, "too_close_to_tell": 1}, "mean_difference": -0.68, "mean_absolute_difference_as_percent_of_the_mean_size": 35.3, "mean_absolute_difference_in_changes_between_members_as_percent_of_their_mean_size": 57.1}}}]}